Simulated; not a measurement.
{"formula": "Mg2GaSi", "space_group": "Amm2", "property": "relaxed structure and formation energy", "method": {"name": "r²SCAN", "program": "dft", "known_error": "On alloys and other crystals with few anions or none in our tests, it missed measured formation enthalpies by 0.05 eV per atom and volumes by 1.5% on average. Its competing phases and elements may have used any of our builds. Put on one zero, their energies agreed within 0.13 meV per atom in nine of ten, but about one magnetic run in fifty ended in another state."}, "notes": ["A learned potential took the relaxation's first steps, and DFT finished it. No distortion of lower symmetry was looked for, except any that an order of spins or orbitals brings, so the crystal may be unstable against one.", "The hull is built from a list of measured and predicted phases of these elements, in the same method. Most of those were relaxed by a learned potential and then loosely by DFT, which in a few left the potential's cell as it was.", "The states at the Fermi level are averaged over about 0.1 eV.", "A label such as Mg1 counts that element's sites, in the structure's order.", "The formation energy is relative to hcp Mg, α-Ga and diamond Si.", "Our list of phases has no other structure of this formula, so none was compared."], "structure": {"cell": {"a": 3.917, "b": 4.109, "c": 9.531}, "sites": [["Mg", "2a", 0, 0, 0], ["Mg", "2b", 0.5, 0, 0.2761], ["Ga", "2a", 0, 0, 0.7168], ["Si", "2b", 0.5, 0, 0.5598]], "relaxed_in": "r²SCAN", "before_relaxation": {"source": "a guess, made by putting other elements into another crystal's structure, and relaxing or resizing it with learned potentials", "space_group": "Amm2", "cell": {"a": 3.889, "b": 4.093, "c": 9.566}, "sites": [["Mg", "2a", 0, 0, 0], ["Mg", "2b", 0.5, 0, 0.2727], ["Ga", "2a", 0, 0, 0.7167], ["Si", "2b", 0.5, 0, 0.5574]]}}, "values": {"formation_energy_eV_per_atom": -0.124, "energy_above_hull_meV_per_atom": 46, "cohesive_energy_eV_per_atom": 2.86, "band_gap_eV": 0.0, "states_at_fermi_level_per_eV_per_atom": 0.16, "unenhanced_sommerfeld_coefficient_mJ_per_K2_per_mol_of_atoms": 0.37, "density_g_per_cm3": 3.17, "volume_Å3_per_atom": 19.17, "magnetic_order": "none", "dimensions_of_bonding": 3, "is_polar": true, "nearest_neighbours_Å": {"Ga–Si": 2.46, "Mg–Ga": 2.7, "Mg–Si": 2.7}, "neighbours": {"Mg1": "3 Ga (1 at 2.70 and 2 at 2.91 Å), 4 Si at 2.90 Å and 2 Mg at 3.28 Å", "Mg2": "3 Si (1 at 2.70 and 2 at 2.91 Å), 4 Ga at 2.89 Å and 2 Mg at 3.28 Å", "Ga": "2 Si at 2.46 Å and 7 Mg (1 at 2.70, 4 at 2.89 and 2 at 2.91 Å)", "Si": "2 Ga at 2.46 Å and 7 Mg (1 at 2.70, 4 at 2.90 and 2 at 2.91 Å)"}, "shortest_distances_of_other_pairs_Å": {"Ga–Ga": 3.92, "Si–Si": 3.92}, "lowest_mixture_of_other_formulas": [{"formula": "Mg2Si", "space_group": "Fm-3m", "share_of_atoms": 0.562, "formation_energy_eV_per_atom": -0.204, "structure_is_from": "the Materials Project"}, {"formula": "MgGa2", "space_group": "P6_3/mmc", "share_of_atoms": 0.375, "formation_energy_eV_per_atom": -0.149, "structure_is_from": "the Materials Project"}, {"formula": "Si", "share_of_atoms": 0.062}], "energy_above_that_mixture_meV_per_atom": 46}, "notes_on_the_results": {"notes": ["The relaxed crystal is itself among the listed phases, one built by analogy with a form of Ca₂GaSi.", "No moments survive from a start with parallel spins."]}, "run_times": {"relaxation_and_ground_state": ["The learned potential PET-MAD, first guess at the structure, which DFT may not use (4 atoms): 15 s on 4 vCPUs (AMD EPYC).", "r²SCAN single point, 3 runs (4 atoms): from 6 s (420 k-points, light settings) to 9 s (420 k-points, spin-polarised, light settings) on 4 vCPUs (AMD EPYC), summing to 22 s.", "r²SCAN relaxation (4 atoms, 504 k-points, 6 steps): 14 s on 4 vCPUs (AMD EPYC).", "r²SCAN relaxation (4 atoms, 2,646 k-points, 5 steps): 15 s on 16 vCPUs (AMD EPYC).", "r²SCAN single point with band energies (4 atoms, 560 k-points, bands at 462 k-points): 15 s on 4 vCPUs (AMD EPYC).", "Together these used 8.4 vCPU-minutes."]}}